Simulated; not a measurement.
{"formula": "Ca2MgSb2", "space_group": "Cmc2_1", "property": "electric field gradients and quadrupole couplings", "method": {"name": "r²SCAN+rVV10", "program": "dft", "known_error": "In our tests on 74 crystals, 83 quadrupole couplings of various elements lay typically 10% from the measured ones, and within 25% four times in five, though small ones can be far off."}, "notes": ["The gradients are for atoms at rest. Vzz is the tensor's principal value of largest size. A coupling is the size of eQVzz/h, for the isotope's tabulated quadrupole moment Q (Stone, IAEA, INDC(NDS)-0833, 2021). A site's number counts its element's sites in the structure's order.", "Spin–orbit coupling is left out, which can move the gradients at and beside Sb. In our tests it moved some heavy elements' by next to nothing, and Bi's in Bi₂Se₃ by over half.", "The remaining notes are on the crystal's structure and ground state.", "Without spin–orbit coupling, a narrow gap in r²SCAN+rVV10 of a compound of Sb, Te, Hg or Tl can be too wide as well as too narrow.", "With spin–orbit coupling a gap in r²SCAN+rVV10 is usually too narrow, so it needn't be nearer the real one than the gap without."], "caution": "Some of these results are doubtful; see the notes after them.", "structure": {"cell": {"a": 4.631, "b": 17.309, "c": 7.39}, "sites": [["Ca", "4a", 0, 0.0254, 0], ["Ca", "4a", 0, 0.1987, 0.3209], ["Mg", "4a", 0, 0.4013, 0.1663], ["Sb", "4a", 0, 0.177, 0.767], ["Sb", "4a", 0, 0.4349, 0.7834]], "relaxed_in": "r²SCAN+rVV10", "starting_structure": "a calculated one from the Open Quantum Materials Database"}, "values": {"sites": {"Ca1": {"Vzz_1e21_V_per_m2": 1.24, "asymmetry": 0.07, "isotope": "43Ca", "quadrupole_coupling_size_MHz": 1.23, "highest_NQR_line_MHz": 0.263}, "Ca2": {"Vzz_1e21_V_per_m2": 1.78, "asymmetry": 0.11, "isotope": "43Ca", "quadrupole_coupling_size_MHz": 1.76, "highest_NQR_line_MHz": 0.376}, "Mg": {"Vzz_1e21_V_per_m2": 0.9, "asymmetry": 0.69, "isotope": "25Mg", "quadrupole_coupling_size_MHz": 4.35, "highest_NQR_line_MHz": 1.21}, "Sb1": {"Vzz_1e21_V_per_m2": -6.89, "asymmetry": 0.98, "isotope": "121Sb", "quadrupole_coupling_size_MHz": 90.5, "highest_NQR_line_MHz": 24.0}, "Sb2": {"Vzz_1e21_V_per_m2": 7.35, "asymmetry": 0.01, "Vzz_axis": "at 49° to its shortest bond (to Mg)", "isotope": "121Sb", "quadrupole_coupling_size_MHz": 96.5, "highest_NQR_line_MHz": 29.0}}}, "ground_state": {"method": "r²SCAN+rVV10", "program": "dft", "energy_above_hull_meV_per_atom": 0, "magnetic_order": "none"}, "notes_on_the_results": {"notes": ["By Löwdin's projections, Sb1's p orbital along the axis of Vzz holds 1.54 electrons, and the two across it 1.50 each on average; Sb2's p orbital along the axis of Vzz holds 1.47 electrons, and the two across it 1.49 each on average. These counts move charge from anions to cations, so they compare only between sites with like neighbours, and to about 0.03 electron. In our tests an imbalance of under 0.2 electron followed the gradient poorly.", "Where the asymmetry is near 1, Vzz's sign and axis say little."]}, "run_times": {"this_property": ["r²SCAN+rVV10 single point with electric field gradients (10 atoms, 160 k-points): 27 s on 4 vCPUs (AMD EPYC).", "r²SCAN+rVV10 single point (10 atoms, 160 k-points): 48 s on 4 vCPUs (AMD EPYC).", "Together these used 5.0 vCPU-minutes."]}}